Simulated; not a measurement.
{"formula": "Bi2MnSbO8", "space_group": "Cmmm", "property": "electric field gradients and quadrupole couplings", "method": {"name": "r²SCAN+U (U = 1.7 eV on Mn)", "program": "dft", "known_error": "In our tests on 74 crystals, none a known magnet or with a U, 83 quadrupole couplings lay typically 10% from the measured ones, but small ones can be far off, and in four salts with nearly degenerate d orbitals Fe's Mössbauer splittings were mostly 1.6 to 3 times too large."}, "notes": ["The gradients are for atoms at rest. Vzz is the tensor's principal value of largest size. A coupling is the size of eQVzz/h, for the isotope's tabulated quadrupole moment Q (Stone, IAEA, INDC(NDS)-0833, 2021, and for Bi arXiv:2503.19488). A site's number counts its element's sites in the structure's order. The gradients are calculated with harder PAW data than usual, which can change the gradients at elements other than Bi by about a tenth.", "Spin–orbit coupling is left out, which can move the gradients at and beside Bi and Sb. In our tests it moved some heavy elements' by next to nothing, and Bi's in Bi₂Se₃ by over half.", "The gradients are those of the magnetic state, whose order, uneven filling of the orbitals or slight distortion can give a site a gradient or an asymmetry that the structure's symmetry forbids. Where it makes a site's atoms differ, the largest is given. An NQR line leaves out the hyperfine field of that order, which would split it.", "The remaining notes are on the crystal's structure and ground state.", "r²SCAN+U can choose the wrong magnetic order, or give one to a crystal that really has none."], "caution": "Some of these results are doubtful; see the notes after them.", "values": {"sites": {"Bi": {"Vzz_1e21_V_per_m2": 10.9, "asymmetry": 0.14, "Vzz_axis": "along a", "isotope": "209Bi", "quadrupole_coupling_size_MHz": 112, "highest_NQR_line_MHz": 18.6}, "Mn": {"Vzz_1e21_V_per_m2": -0.55, "asymmetry": 0.93, "isotope": "55Mn", "quadrupole_coupling_size_MHz": 4.43, "highest_NQR_line_MHz": 1.18}, "Sb": {"Vzz_1e21_V_per_m2": -6.04, "asymmetry": 0.6, "isotope": "121Sb", "quadrupole_coupling_size_MHz": 79.2, "highest_NQR_line_MHz": 22.4}, "O1": {"Vzz_1e21_V_per_m2": -11.4, "asymmetry": 0.31, "isotope": "17O", "quadrupole_coupling_size_MHz": 7.04, "highest_NQR_line_MHz": 2.07}, "O2": {"Vzz_1e21_V_per_m2": -11.5, "asymmetry": 0.24, "isotope": "17O", "quadrupole_coupling_size_MHz": 7.13, "highest_NQR_line_MHz": 2.11}, "O3": {"Vzz_1e21_V_per_m2": -11.4, "asymmetry": 0.75, "isotope": "17O", "quadrupole_coupling_size_MHz": 7.06, "highest_NQR_line_MHz": 1.95}}}, "structure": {"cell": {"a": 6.778, "b": 6.911, "c": 6.72}, "sites": [["Bi", "4k", 0, 0, 0.2461], ["Mn", "2b", 0.5, 0, 0], ["Sb", "2c", 0.5, 0, 0.5], ["O", "4g", 0.2146, 0, 0], ["O", "4h", 0.2066, 0, 0.5], ["O", "8n", 0, 0.3182, 0.266]], "relaxed_in": "r²SCAN+U (U = 1.7 eV on Mn)", "starting_structure": "a calculated one from the Alexandria database"}, "ground_state": {"method": "r²SCAN+U", "program": "dft", "energy_above_hull_meV_per_atom": 156, "magnetic_order": "antiferromagnetic", "kind_of_order_is_decided_in_this_method": false}, "notes_on_the_results": {"notes": ["By Löwdin's projections, Bi's p orbital along the axis of Vzz holds 0.51 electrons, and the two across it 0.54 each on average. These counts move charge from anions to cations, so they compare only between sites with like neighbours, and to about 0.03 electron. In our tests an imbalance of under 0.2 electron followed the gradient poorly.", "At Mn, Sb, O1, O2 and O3, a coarser mesh of k-points may change the gradient by up to a quarter, or by 0.04 × 10²¹ V/m² where it is small.", "Where the asymmetry is near 1, Vzz's sign and axis say little.", "The remaining notes are on the crystal's structure and ground state.", "The electrons with a U may settle in several states, and this is the lowest that a search found in this cell.", "The crystal comes out as a metal with its U, which suits insulators: a U favours moments, and an order of charges or orbitals that would open a gap can be missed."]}, "run_times": {"this_property": ["r²SCAN+U single point with electric field gradients, 2 runs (24 atoms, spin-polarised, 800 eV cutoff): 59 s (300 k-points) and 2.3 min (588 k-points) on 16 vCPUs (AMD EPYC).", "r²SCAN+U single point (24 atoms, 300 k-points, spin-polarised): 40 s on 16 vCPUs (AMD EPYC).", "Together these used 63 vCPU-minutes."]}}